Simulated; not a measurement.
{"formula": "NdGaO3", "space_group": "Pnma", "property": "sound speeds, the Debye temperature, and rough estimates of the thermal conductivity", "method": {"name": "Christoffel's equation for sound, starting from the crystal as relaxed in vdW-DF2", "program": "VASP 6.6.1", "run_in": "vdW-DF2", "by_quantity": ["Debye temperature, longitudinal speed of sound, transverse speed of sound: vdW-DF2, from the elastic constants"], "in_general": "The elastic constants, from strained cells in the ground state's own method, give the speeds and the Debye temperature. Cahill's model gives the conductivity of a glass, and Slack's formula a rough one for the crystal, with no scattering calculated and the anharmonicity guessed from Poisson's ratio. In our test on 51 measured crystals, with r²SCAN's elastic constants, Slack's was typically off by a factor of 2.6, either way. The ground state's own program gives the stresses. Our own scripts fit the elastic constants to them, and apply the published formulas.", "caveats": ["Our PAW files hold the 4f electrons of Nd in the core, as those of a trivalent ion, so its 4f moments and levels are left out unless a method treats that shell by name."]}, "values": {"longitudinal_sound_speed_of_a_polycrystal_in_km/s": 5.82, "shear_sound_speed_of_a_polycrystal_in_km/s": 3.14, "Debye_mean_of_the_sound_speeds_in_km/s": 3.49, "highest_sound_speed_in_any_direction_in_km/s": 6.13, "lowest_sound_speed_in_any_direction_in_km/s": 2.68, "acoustic_impedance_of_a_polycrystal_in_MRayl": 39.8, "Debye_temperature_from_the_elastic_constants_in_K": 445, "least_lattice_thermal_conductivity_at_300_K_by_Cahill's_model_in_W/(m_K)": 1.07, "lattice_thermal_conductivity_at_300_K_by_Slack's_formula_in_W/(m_K)": 5.0}, "structure": {"cell": {"a": 5.747, "b": 7.944, "c": 5.569}, "sites": [["Nd", "4c", 0.0544, 0.25, 0.4871], ["Ga", "4a", 0, 0, 0], ["O", "4c", 0.4744, 0.25, 0.5904], ["O", "8d", 0.2039, 0.5478, 0.7055]], "relaxed_in": "vdW-DF2", "starting_structure": "a measured one from the Crystallography Open Database"}, "notes_on_the_results": {"notes": ["Sound, from the elastic constants by VASP's vdW-DF2: in a polycrystal 5.82 km/s lengthwise and 3.14 in shear, from a bulk modulus of 142 GPa, a shear modulus of 67.7 GPa and a density of 6.84 g/cm³. Its acoustic impedance is 39.8 MRayl.", "The three waves' speeds in km/s are 5.22, 3.79 and 2.86 along a; 5.67, 3.79 and 3.45 along b; 6.03, 3.45 and 2.86 along c. Over all directions they range from 2.68 to 6.13.", "Debye temperature: 445 K, from a mean speed of 3.49 km/s, which is over the single crystal's directions and weights the slowest waves most.", "Cahill's model gives 1.07 W/(m K) at 300 K for the conductivity that its lattice would have as a glass, which is roughly the least that it could have.", "Slack's formula gives 5 W/(m K) at 300 K, for 20 atoms in the primitive cell and a Grüneisen parameter of 1.73, which is only guessed from Poisson's ratio, 0.29. No scattering of phonons was calculated."]}, "run_times": {"this_calculation": ["The learned potential PET-OMat, finite-difference Hessian to precondition DFT's relaxation, 7 runs (20 atoms): 8 to 15 s each on 4 vCPUs (Intel Xeon), summing to 70 s.", "VASP, vdW-DF2 relaxation in a fixed cell for the elastic constants, 7 runs (20 atoms, 72 k-points): from 3.0 min (3 steps) to 5.0 min (4 steps) on 32 vCPUs, summing to 28 min.", "Together these used 15 vCPU-hours."]}}